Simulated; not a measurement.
{"formula": "GaAlSb2", "space_group": "I-42d", "property": "shifts of the vibrations at Γ with pressure", "method": {"name": "harmonic modes at Γ, from force constants by displacements in r²SCAN+rVV10, in cells with 2% less and more volume, with the shape and atoms relaxed", "program": "The DFT code, with our own scripts for the modes and their slopes", "known_error": "In our tests on 14 insulators without moments, half of 62 measured slopes, all under 10 cm⁻¹ per GPa, were met within 0.4, and nine in ten within 1.1."}, "notes": ["A Grüneisen parameter is −d ln ν/d ln V, and a slope is that times the frequency over the bulk modulus, both at zero pressure and 0 K.", "In our tests, two codes' Grüneisen parameters differed by up to 0.15 for lines above 170 cm⁻¹, and mostly by up to 0.4 for those from 90 to 150, and none under 90 was compared. For a line near 90 cm⁻¹ that pressure softens fast, they were −5.9 and −4.4.", "Polar modes are taken at their transverse frequencies.", "The values leave out spin–orbit coupling.", "The remaining notes are on the crystal's structure and ground state.", "Without spin–orbit coupling, a narrow gap in r²SCAN+rVV10 of a compound of Sb, Te, Hg or Tl can be too wide as well as too narrow.", "With spin–orbit coupling a gap in r²SCAN+rVV10 is usually too narrow, so it needn't be nearer the real one than the gap without."], "structure": {"cell": {"a": 6.141, "c": 12.228}, "sites": [["Ga", "4a", 0, 0, 0], ["Al", "4b", 0, 0, 0.5], ["Sb", "8d", 0.2476, 0.25, 0.125]], "relaxed_in": "r²SCAN+rVV10", "starting_structure": "a calculated one from the Alexandria database"}, "values": {"highest_mode_slope_cm-1_per_GPa": 7.0, "highest_mode_gruneisen_parameter": 1.23, "least_gruneisen_parameter_of_modes_from_50_cm-1": -1.8, "modes": [{"frequency_cm-1": 62, "symmetry": "E", "allowed_in": "Raman and infrared", "gruneisen_parameter": -1.8, "slope_cm-1_per_GPa": -1.9, "kinetic_energy_and_motion": "Sb 66%, Ga 27%"}, {"frequency_cm-1": 86, "symmetry": "B1", "allowed_in": "Raman", "gruneisen_parameter": -0.3, "slope_cm-1_per_GPa": -0.5, "kinetic_energy_and_motion": "Sb 63%, Ga 28%"}, {"frequency_cm-1": 86, "symmetry": "B2", "allowed_in": "Raman and infrared", "gruneisen_parameter": -0.3, "slope_cm-1_per_GPa": -0.5, "kinetic_energy_and_motion": "Sb 66%, Ga 22%"}, {"frequency_cm-1": 89, "symmetry": "E", "allowed_in": "Raman and infrared", "gruneisen_parameter": -0.4, "slope_cm-1_per_GPa": -0.6, "kinetic_energy_and_motion": "Sb 78%"}, {"frequency_cm-1": 141, "symmetry": "A2", "allowed_in": "neither Raman nor infrared", "gruneisen_parameter": 1.3, "slope_cm-1_per_GPa": 3.2, "kinetic_energy_and_motion": "Sb 100%"}, {"frequency_cm-1": 141, "symmetry": "A1", "allowed_in": "Raman", "gruneisen_parameter": 1.3, "slope_cm-1_per_GPa": 3.2, "kinetic_energy_and_motion": "Sb 100%"}, {"frequency_cm-1": 159, "symmetry": "A2", "allowed_in": "neither Raman nor infrared", "gruneisen_parameter": 1.2, "slope_cm-1_per_GPa": 3.3, "kinetic_energy_and_motion": "Sb 100%"}, {"frequency_cm-1": 198, "symmetry": "E", "allowed_in": "Raman and infrared", "gruneisen_parameter": 1.38, "slope_cm-1_per_GPa": 4.8, "kinetic_energy_and_motion": "Ga 76%, Sb 22%; stretches Ga–Sb"}, {"frequency_cm-1": 210, "symmetry": "B1", "allowed_in": "Raman", "gruneisen_parameter": 1.42, "slope_cm-1_per_GPa": 5.2, "kinetic_energy_and_motion": "Ga 69%, Sb 31%; stretches Ga–Sb"}, {"frequency_cm-1": 212, "symmetry": "E", "allowed_in": "Raman and infrared", "gruneisen_parameter": 1.56, "slope_cm-1_per_GPa": 5.8, "kinetic_energy_and_motion": "Ga 63%, Sb 36%; stretches Ga–Sb"}, {"frequency_cm-1": 216, "symmetry": "B2", "allowed_in": "Raman and infrared", "gruneisen_parameter": 1.49, "slope_cm-1_per_GPa": 5.7, "kinetic_energy_and_motion": "Ga 57%, Sb 43%; stretches Ga–Sb"}, {"frequency_cm-1": 299, "symmetry": "E", "allowed_in": "Raman and infrared", "gruneisen_parameter": 1.47, "slope_cm-1_per_GPa": 7.8, "kinetic_energy_and_motion": "Al 88%; stretches Al–Sb"}, {"frequency_cm-1": 311, "symmetry": "B2", "allowed_in": "Raman and infrared", "gruneisen_parameter": 1.29, "slope_cm-1_per_GPa": 7.1, "kinetic_energy_and_motion": "Al 80%, Sb 19%; stretches Al–Sb"}, {"frequency_cm-1": 315, "symmetry": "E", "allowed_in": "Raman and infrared", "gruneisen_parameter": 1.25, "slope_cm-1_per_GPa": 7.0, "kinetic_energy_and_motion": "Al 85%; stretches Al–Sb"}, {"frequency_cm-1": 322, "symmetry": "B1", "allowed_in": "Raman", "gruneisen_parameter": 1.23, "slope_cm-1_per_GPa": 7.0, "kinetic_energy_and_motion": "Al 91%; stretches Al–Sb"}], "bulk_modulus_GPa": 57, "percent_change_of_axes_for_1_percent_of_volume": {"a": 0.34, "c": 0.33}}, "ground_state": {"method": "r²SCAN+rVV10", "program": "dft", "energy_above_hull_meV_per_atom": 3, "magnetic_order": "none"}, "notes_on_the_results": {"notes": ["A separate calculation of its harmonic spectrum, by frozen waves, found no imaginary mode at its own wavevectors."]}, "run_times": {"this_property": ["r²SCAN+rVV10 relaxation in a fixed cell, 5 runs (8 atoms, 200 k-points): from 5 s (2 steps) to 13 s (3 steps) on 16 vCPUs, summing to 43 s.", "r²SCAN+rVV10 finite-difference Γ-point phonons with their ground state, 3 runs (8 atoms, 5×5×5 k-mesh): 34 to 47 s each on 16 vCPUs (AMD EPYC), summing to 2.0 min.", "Together these used 44 vCPU-minutes."]}}